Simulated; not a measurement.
{"what": "The passage of one Hf atom through graphene with a divacancy.", "series": ["Metals through graphene with a divacancy (the metal changes)", "Hf through openings in graphene (the opening changes)", "Hf through sheets with a divacancy (the sheet changes)"], "method": "Plane-wave PAW DFT in our DFT code, with a smooth cutoff about 390 eV, Gaussian smearing of 0.05 eV, a dipole correction and a search for lower electronic states at each minimum and top. Structures, and every value that names no other method, are from r²SCAN+rVV10 on a shifted 2×2 k-mesh, at its own lattice constant. The values of HSE06+rVV10, rev-vdW-DF2, RPBE are single points at those structures, and not their own minima or saddles. HSE06's rVV10 has our DFT code's own fitted damping. RPBE has no dispersion. Each value under energies includes the change that r²SCAN+rVV10 gave on a shifted 4×4 k-mesh. The periodic cell is neutral, with one guest, and the sheet free-standing, with no substrate, metal film or field. Energies are static, with no zero-point or thermal terms, and with collinear spin and no spin–orbit coupling.", "search": "The learned potential PET-MAD-S 1.6 proposed the structures: it dropped the atom on up to ten spots of each face (or of one, where they're alike) and put it at 16 random places in the sheet, all within 2.5 Å of the defect's middle, and relaxed 15 ways through, of which 1 had its minima relaxed in DFT. The minima and tops given here were then relaxed in r²SCAN+rVV10, with every atom free and the cell fixed, the tops by a climbing elastic band. The atom was also dropped into the widest channel in r²SCAN+rVV10 itself. The path is the lowest over all those hops, which may be joined through copies by symmetry. Hops that looked far lower than the highest weren't climbed. No path was tried on which the atom stays behind in place of one of the sheet's, so a lower route may exist.", "lab_check": "The barriers are unchecked, as we found no measured one for a metal's passage through a known opening. Against related measurements, mostly on supported sheets or bulk crystals, r²SCAN+rVV10 missed two of our marks. Taking a top under the free atom's energy plus 0.3 eV as passable, it gave 4 of 5 reported outcomes (3 of them inferred with DFT's help), but not the only one that was blocked, Au at bilayer silica. For K on graphene it gave a binding 46% (0.46 eV) stronger, and a height just over 7% lower, than those on graphite, against marks of 25% and 7%. It met our marks on 6 bond lengths in graphene's holes (1.2% off on average; 4 are EXAFS fits of N-doped carbon powders) and on adatoms' sites and magnetism (5 of 6 right, but not Co's site).", "known_errors": "The search can miss a lower path or minimum. A second one, with other random starts and twice the effort, moved 5 of 58 random cases' barriers by over 0.1 eV: one down by 0.4 eV (53%), and four up by 8 to 14%. Another learned potential led DFT to a barrier over 0.1 eV lower in 2 of 27 (by 4 to 5%), and to such a deeper minimum in 1 of 28 (by 7% of its binding). Cells about twice as large moved 10 barriers by 0.05 eV on average (1.5% of their mean, but 45% of the smallest), and their binding energies by up to 7%, though the cases that depend most on the k-mesh weren't among them. In 4 cases VASP, on the same structures, differed by up to 0.02 eV in the barrier (at most 8%) and up to 0.13 eV in the binding energy (29% of that one).", "definitions": "A minimum counts if the guest has pulled none of the sheet's atoms from its place and lies within 3.3 Å of the defect's axis, or else only where no other was found. A landing is the lowest such one that an atom dropped from that side relaxed into, which can lie within the sheet, or at which the proposed paths stopped at over 0.5 Å from the middle on that side, if the way from there has the same top. A barrier is the path's top over that landing, so it leaves out the energy to get away again afterwards. The binding energy is the free atom's and the empty sheet's, less that of the deepest minimum that counts, which needn't lie on the path. A height is over the sheet's middle plane, as that lies about the atom. The solid metal is hcp Hf.", "empty_sheet": {"cell": "C70", "unstrained_lattice_constant_A": 2.455, "faces_are_alike": true, "widest_straight_channel_radius_to_the_nuclei_A": 1.77, "buckling_A": 0.01, "cell_moment_muB": {"r²SCAN+rVV10": 0.0, "HSE06+rVV10": 0.0, "rev-vdW-DF2": 0.0, "RPBE": 0.0}, "work_function_of_the_upper_face_eV": 4.47, "about": "This is the lowest form that was found from starts near the plain cut. One whose atoms have hopped to other sites could be lower.", "largest_move_as_the_opening_relaxed_A": 0.34}, "free_atom_moment_muB": {"r²SCAN+rVV10": 2.0, "HSE06+rVV10": 2.0, "rev-vdW-DF2": 2.0, "RPBE": 2.0}, "outcome": "In r²SCAN+rVV10 the opening holds the atom 7.0 eV more tightly than the perfect sheet does, so getting away costs more than passing.", "energies": {"barrier_from_above_eV": {"r²SCAN+rVV10": 2.06, "HSE06+rVV10": 2.11, "rev-vdW-DF2": 2.13, "RPBE": 1.98}, "binding_energy_eV": {"r²SCAN+rVV10": 8.66, "HSE06+rVV10": 8.76, "rev-vdW-DF2": 7.92, "RPBE": 6.93}, "top_over_the_free_atom_eV": {"r²SCAN+rVV10": -6.59, "HSE06+rVV10": -6.65, "rev-vdW-DF2": -5.79, "RPBE": -4.96}, "deepest_minimum_over_the_solid_metal_eV": {"r²SCAN+rVV10": -1.97}, "top_over_the_solid_metal_eV": {"r²SCAN+rVV10": 0.09}, "deepest_minimum_over_an_adatom_on_the_perfect_sheet_eV": {"r²SCAN+rVV10": -7.02, "HSE06+rVV10": -7.14, "rev-vdW-DF2": -6.3, "RPBE": -6.05}, "top_over_an_adatom_on_the_perfect_sheet_eV": {"r²SCAN+rVV10": -4.96, "HSE06+rVV10": -5.03, "rev-vdW-DF2": -4.17, "RPBE": -4.07}}, "agreement": {"barrier_from_above": "The 4 functionals span 0.15 eV (7% of r²SCAN+rVV10's value), and agree on the sign.", "binding_energy": "The 4 functionals span 1.83 eV (21% of r²SCAN+rVV10's value), and agree on the sign.", "top_over_the_free_atom": "The 4 functionals span 1.69 eV (26% of r²SCAN+rVV10's value), and agree on the sign."}, "rates": {"about": "log₁₀ of the passages a second of an atom at the upper landing, by Arrhenius's law with an assumed, and not calculated, attempt frequency of 10¹³ per second. It leaves out getting away on the far side, and the atom's leaving by easier ways.", "at_100_C": {"r²SCAN+rVV10": -14.8, "HSE06+rVV10": -15.5, "rev-vdW-DF2": -15.8, "RPBE": -13.7, "spread_in_decades": 2.0}, "at_400_C": {"r²SCAN+rVV10": -2.4, "HSE06+rVV10": -2.8, "rev-vdW-DF2": -2.9, "RPBE": -1.8, "spread_in_decades": 1.1}}, "landing_from_above": {"height_A": 1.07, "nearest_neighbours_A": {"C": [2.14, 2.14, 2.15, 2.15]}, "guest_hirshfeld_moment_muB": 0.0, "guest_bader_charge_e": 2.0, "sheet_bonds_opened": ["C–C from 1.81 to 2.66 Å", "C–C from 1.81 to 2.66 Å"], "largest_move_of_a_sheet_atom_A": 0.62, "cell_moment_muB": {"r²SCAN+rVV10": 0.0, "HSE06+rVV10": 0.0, "rev-vdW-DF2": 0.0, "RPBE": 0.0}, "work_function_of_the_upper_face_eV": 3.65}, "top_of_the_path": {"height_A": 0.0, "nearest_neighbours_A": {"C": [2.09, 2.09, 2.13, 2.14, 2.65, 2.66, 2.69, 2.7]}, "guest_hirshfeld_moment_muB": 0.0, "guest_bader_charge_e": 2.32, "sheet_bonds_opened": ["C–C from 1.81 to 3.13 Å", "C–C from 1.81 to 2.81 Å"], "largest_move_of_a_sheet_atom_A": 0.95, "cell_moment_muB": {"r²SCAN+rVV10": 0.0, "HSE06+rVV10": 0.0, "rev-vdW-DF2": 0.0, "RPBE": 0.0}, "work_function_of_the_upper_face_eV": 4.33, "energy_of_bending_the_sheet_alone_eV": 4.37}, "path": {"about": "From above to below, in r²SCAN+rVV10, without the finer mesh. Energies count from the landing from above, and the images' include the smearing's entropy.", "steps": [{"minimum_eV": 0.0, "height_A": 1.07, "nearest_neighbours_A": {"C": [2.14, 2.14, 2.15, 2.15]}}, {"hop": "climbed", "top_eV": 2.06, "images_height_A": [1.07, 0.93, 0.0, -0.83, -1.01, -1.07], "images_eV": [0.0, 0.1, 2.06, 0.28, 0.03, 0.0], "images_cell_moment_muB": [0, 0, 0, 0, 0, 0]}, {"minimum_eV": 0.0, "height_A": -1.07, "nearest_neighbours_A": {"C": [2.14, 2.14, 2.15, 2.15]}}], "crosses_this_far_from_the_axis_A": 0.1}, "structures": {"about": "Cartesian positions in Å, from r²SCAN+rVV10, of the guest and of 24 of the sheet's atoms about its way.", "cell": [[14.728, 0.0, 0.0], [-7.364, 12.755, 0.0], [0.0, 0.0, 14.0]], "empty": ["C -1.94 2.46 0.00", "C -0.87 1.54 0.00", "C -1.89 3.87 0.00", "C 1.89 -3.87 0.01", "C 0.87 -1.54 0.00", "C 1.94 -2.46 0.00", "C 1.77 0.02 0.00", "C 3.10 -0.45 0.00", "C 0.43 2.20 0.00", "C 1.69 1.48 0.00", "C -0.64 4.52 0.00", "C 0.53 3.72 0.00", "C 3.20 -1.84 0.01", "C 4.29 0.30 0.00", "C 2.95 2.32 0.00", "C -4.29 -0.30 0.00", "C -4.23 -1.71 0.00", "C -2.95 -2.32 0.00", "C -3.10 0.45 0.00", "C -1.77 -0.02 0.00", "C -3.20 1.84 0.00", "C -0.53 -3.72 0.00", "C -1.69 -1.48 0.00", "C -0.43 -2.20 0.00"], "landing_from_above": ["Hf -0.02 -0.04 1.31", "C -1.80 2.49 0.25", "C -0.55 1.85 0.43", "C -1.82 3.90 0.08", "C 1.82 -3.90 0.02", "C 0.54 -1.84 0.30", "C 1.80 -2.48 0.18", "C 1.88 0.45 0.43", "C 3.05 -0.31 0.25", "C 0.64 2.56 0.26", "C 1.90 1.83 0.27", "C -0.61 4.63 0.01", "C 0.63 3.95 0.05", "C 3.04 -1.75 0.20", "C 4.29 0.37 0.09", "C 3.11 2.52 0.06", "C -4.29 -0.37 0.03", "C -4.31 -1.79 -0.05", "C -3.11 -2.52 -0.04", "C -3.05 0.31 0.18", "C -1.87 -0.45 0.30", "C -3.04 1.75 0.20", "C -0.63 -3.95 -0.04", "C -1.90 -1.83 0.13", "C -0.64 -2.56 0.13"], "top_of_the_path": ["Hf -0.11 0.07 0.00", "C -1.84 2.49 0.35", "C -0.66 1.90 0.85", "C -1.85 3.91 0.21", "C 1.85 -3.91 -0.22", "C 0.64 -1.84 -0.59", "C 1.84 -2.49 -0.27", "C 1.92 0.36 0.59", "C 3.08 -0.35 0.27", "C 0.60 2.54 0.65", "C 1.88 1.78 0.58", "C -0.61 4.62 0.25", "C 0.62 3.93 0.35", "C 3.06 -1.77 0.00", "C 4.31 0.35 0.22", "C 3.09 2.50 0.34", "C -4.31 -0.36 -0.21", "C -4.31 -1.78 -0.25", "C -3.09 -2.50 -0.34", "C -3.08 0.35 -0.35", "C -1.97 -0.38 -0.85", "C -3.05 1.76 0.00", "C -0.62 -3.92 -0.33", "C -1.90 -1.79 -0.65", "C -0.60 -2.52 -0.58"]}, "run_times": ["relaxation with r²SCAN+rVV10 in our DFT code (2 atoms): 4 s on 8 vCPUs (AMD EPYC).", "starting structures, relaxed by the learned potential PET-MAD-S 1.6 (70 atoms): 71 s on 4 vCPUs (AMD EPYC).", "r²SCAN+rVV10 relaxations in our DFT code, with searches for lower electronic states, 21 runs (70 to 71 atoms): 85 to 414 s each on 16 vCPUs (AMD EPYC).", "a search for resting places and paths, by the learned potential PET-MAD-S 1.6 (71 atoms): 1,190 s on 8 vCPUs (AMD EPYC).", "r²SCAN+rVV10 climbing elastic band in our DFT code, with a search for lower electronic states at its top, 2 runs (71 atoms): 385 to 393 s each on 16 vCPUs (AMD EPYC).", "single points in our DFT code, with searches for lower electronic states, by r²SCAN+rVV10, rev-vdW-DF2, RPBE, 4 runs (1 to 71 atoms): 77 to 442 s each on 16 vCPUs (AMD EPYC).", "HSE06+rVV10 single point in our DFT code, started from r²SCAN+rVV10's, with searches for lower electronic states, 4 runs (1 to 71 atoms): 19 to 34 s each on one H200.", "single points in our DFT code, with searches for lower electronic states, by r²SCAN+rVV10 (70 atoms): 294 s on 16 vCPUs (Intel Xeon).", "r²SCAN+rVV10 relaxation of the solid metal in our DFT code (2 atoms): 21 s on 8 vCPUs (AMD EPYC)."]}